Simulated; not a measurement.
{"film": "amorphous In–Ga–Zn oxide (In:Ga:Zn = 1:3:6)", "defect": "an oxygen vacancy", "series": "Oxygen vacancies in amorphous In–Ga–Zn oxide (In:Ga:Zn = 1:3:6), from site to site", "method": "Plane-wave PAW DFT in our DFT code, at the one k-point (¼, ¼, ¼) and at the film's own fixed lattice. r²SCAN found the structures, with the middle of a smooth cutoff at 330 eV in the searches and then at 540 eV. HSE06, DD-PBE0 and HISS are single points at those structures, at 510 eV. DD-PBE0 has 1/ε∞ = 0.288 of exact exchange, by the film's calculated ε∞, and HISS is a double range-separated hybrid. An even number of electrons was relaxed without spin, and then tested for a lower magnetic state in r²SCAN, but in the hybrids only at saddles with a narrow gap. \"HSE06, relaxed\" is no single point, but has each structure converged again in HSE06. At each charge DFT relaxed starting structures about the site, and for a full shell that stayed there a learned potential proposed more. The lowest form at the site was taken, which needn't be the lowest in the cell. Where hops were searched, it then settled, step by step, into any lower minimum that it reaches with its electrons kept, either over less than 0.2 eV or, if that minimum is no hop away, by a way no higher than its lowest hop. Values are for the settled form unless they say otherwise. A vacancy lies at that O site of the perfect film which is left over when all O are matched to those by the least movement, so it can move while trapped electrons stay on some of the same metals. An ionised one often settles at another site, and its main level then includes that move. Annealing, which wasn't done, would let an ionised one find lower sites and the glass close up further about it, and so raise its levels. A formation energy has the Fermi level at the conduction edge, counts O from ½O₂ and H from ½H₂ at rest, and has Kumagai and Oba's correction for a charge's images. A level (q/q′) is the Fermi level at which those charges tie. Levels are counted from the same method's conduction edge in the perfect cell, with its atoms at rest, so a negative one is in the gap and a positive one in the band. That edge is at Γ, from a 2×2×2 mesh. Electrons that spread over more than a quarter of the atoms are the band's, and give no value. Atoms' shares and charges, lengths and harmonic wavenumbers are r²SCAN's. A free energy adds the ideal gas and three modes for each atom that comes or goes, and no other change in the film's vibrations or edges. To see whether the glass itself had relaxed, each full shell's form was undone, with any missing O put back in the best of up to 25 holes. A form one hop away wasn't, and may include such a gain. It's the end of one of the lowest few hops, and others may end lower. In, Ga and Zn count as bonded to O within 2.65, 2.35 and 2.5 Å, and to H within 2.45, 2.2 and 2.25. A bond to O is broken or made if it passes that by 0.15 Å on both sides. Coordinates are in Å from the O, the vacant site, the H or the middle of two H.", "film's_making": "The film is modelled by 8 cubic, periodic and stoichiometric cells of 154 atoms, with no surface and no hydrogen of their own. A learned potential cooled each from a melt, at 10 K/ps from 1,900 to 700 K, at no pressure. r²SCAN relaxed the cells to zero pressure, though a cube keeps a shear stress of about 1 GPa, and aged them: it put a vacancy (neutral, and +2) or a proton at each O, or a hydride beside each metal atom, relaxed, undid that and relaxed again, and kept any form that was over 0.04 eV lower with no O–O or metal–metal bond. A wider search can still find lower ones. A sputtered or ALD film isn't made so, and its structure may differ.", "known_errors": "At 34 sites r²SCAN's search was repeated with twice the effort and another seed. Of their 60 forms, 49 kept their energy within 0.05 eV. Seven came out lower, by up to 0.4 eV (about 30% of r²SCAN's gap), and four higher, by up to 0.75. Forms in five compositions were relaxed again in cells eight times as large, in r²SCAN at the lower cutoff and with no new search. Some bare vacancies then gave their electrons to the band, and fell by 0.4 to 1.5 eV (30% of r²SCAN's gap or more), so the small cell can hold forms that a film wouldn't. They were all three neutral ones whose filled level lay within 0.3 eV of the conduction edge, three of 13 from there to 0.7, and seven of nine at +1 within 0.6, but none of 13 deeper forms. With electrons kept at the defect, 39 levels moved by 0.05 eV (root mean square; 4% of that gap), and 81 formation energies by 0.06, but 20 others, in which more than five atoms move over 0.5 Å, by 0.18 (15%). At the same structures, 16 r²SCAN levels differed in VASP by 0.04 eV, and 40 formation energies by 0.07 (root mean squares; 3 and 5% of the gap). From each method's conduction edge, 29 levels lay on average 0.57 eV higher in r²SCAN than in the RPA with G₀W₀'s edge, and 0.40 higher in HSE06 (19 and 14% of G₀W₀'s gap). DD-PBE0's and HISS's differed from the RPA's by 2 and 5% of it (root mean squares), though their gaps are 17% wider. Where the ionised vacancy barely stays at its site, how far it settles depends on the search. ", "lab_check": "We found no measured thermodynamic level or formation energy of this defect in an amorphous film, so those and their trends with composition are unchecked. In crystalline ZnO, each method makes the vacancy deep, with no stable +1 charge, as is observed. Its filled level's depth there was 32% (1.0 eV) less than its absorption peak's energy in HSE06, which misses our bar of 0.8 eV, and 9 to 11% less in DD-PBE0 and HISS. With no bar set, 53 neutral vacancies' filled levels in amorphous InGaZnO₄ were compared with the mean optical depths of states in two sorts of transistor, which were put down to vacancies only by comparison with DFT. On average HSE06's were 17 and 31% too shallow, DD-PBE0's 36 and 13% too deep, and HISS's within 15%. HSE06's gap of amorphous InGaZnO₄ is 21% under measured ones, and DD-PBE0's and HISS's are 8 to 9% over.", "cell": {"atoms": "In7 Ga21 Zn42 O84", "side_Å": 12.53, "film's_density_g/cm³": 5.44}, "site": "cell 3, site 120 (GaZn3), an O that was chosen at random, apart from its cell's others", "that_O_in_the_perfect_film": {"its_metals_(and_how_many_O_each_has)": "Ga at 1.84 Å (4 O), Zn at 1.99 Å (5 O), Zn at 2.01 Å (4 O), Zn at 2.07 Å (4 O)", "Bader_charge_e": -1.31, "electron's_potential_energy_over_the_mean_at_O_eV": -0.13, "atoms_within_3.5_Å_xyz": "O 0.00 0.00 0.00; Ga 1.57 0.96 -0.08; Zn -1.22 1.57 0.08; Zn 0.01 -1.47 1.38; Zn -1.08 -0.68 -1.63; O 0.75 2.64 -0.06; O -2.55 0.41 -1.04; O 2.29 0.75 -1.77; O 0.58 -0.40 2.93; O 1.12 -2.77 0.52; O 2.74 0.50 1.37; O -1.86 -1.90 1.62; O -1.41 -2.51 -1.25; O -0.31 0.04 -3.22; Zn 0.74 -3.02 -1.31; O -0.94 2.30 2.30"}, "cell's_gap_eV": {"r²SCAN": 1.51, "HSE06": 2.72, "DD-PBE0": 3.8, "HISS": 3.64, "HSE06, relaxed": 2.77}, "calculated_static_permittivity_in_the_correction": 11.7, "charges": [{"charge": "+2", "starting_structures": "28", "film's_change": {"furthest_move": "O by 0.76 Å", "move_over_0.5_Å": "1 O, 3 Zn and 1 Ga", "bonds_made": "1 Ga–O and 2 Zn–O"}, "atoms_within_3.5_Å_xyz": "Zn -1.27 1.79 -0.42; Ga 2.06 1.41 -0.04; O 0.52 2.44 -0.12; Zn -1.40 -0.87 -1.95; O -2.43 0.43 -1.02; O 1.16 -2.38 0.41; Zn 0.02 -1.96 1.89; O 2.24 0.61 -1.70; O 0.56 -0.31 2.81; O -1.87 -1.86 1.58; O -0.37 0.09 -3.15; O -1.50 -2.57 -1.28; O 2.85 0.60 1.44; Zn 0.77 -3.00 -1.30", "formation_energy_eV": {"r²SCAN": 3.76, "HSE06": 4.07, "DD-PBE0": 5.03, "HISS": 5.08, "HSE06, relaxed": 4.11}, "of_which_the_images'_correction_in_r²SCAN_eV": 0.45}, {"charge": "+1", "starting_structures": "4, of which 2 gave electrons to the conduction band", "trapped_electrons": {"of_the_highest_filled_level": "Ga with 3 O has 31% (and gains 0.50 e), Zn with 4 O has 7% (and gains 0.09 e)", "closest_of_those_metals": "Ga–Zn at 2.84 Å, against 2.86 in the perfect film"}, "film's_change": {"furthest_move": "Zn by 0.70 Å", "move_over_0.5_Å": "1 Zn and 1 O", "bonds_made": "1 Zn–O"}, "trapped_electrons'_Kohn–Sham_level_eV": {"r²SCAN": -0.66, "HSE06": -1.24, "DD-PBE0": -2.19, "HISS": -1.78, "HSE06, relaxed": -1.29}, "formation_energy_eV": {"r²SCAN": 4.35, "HSE06": 4.51, "DD-PBE0": 5.05, "HISS": 5.31, "HSE06, relaxed": 4.53}, "of_which_the_images'_correction_in_r²SCAN_eV": 0.13}, {"charge": "0", "starting_structures": "35, of which 5 gave electrons to the conduction band", "trapped_electrons": {"of_the_highest_filled_level": "Ga with 3 O has 19% (and gains 0.76 e), Zn with 3 O has 14% (and gains 0.35 e), Zn with 4 O has 6% (and gains 0.11 e)", "closest_of_those_metals": "Ga–Zn at 2.52 Å, against 3.23 in the perfect film"}, "film's_change": {"furthest_move": "Zn by 0.48 Å"}, "atoms_within_3.5_Å_xyz": "Zn 0.03 -1.10 1.07; Ga 1.37 0.72 -0.04; Zn -1.16 1.64 -0.01; Zn -1.25 -0.75 -1.83; O 0.67 2.54 -0.09; O -2.44 0.46 -0.97; O 1.11 -2.62 0.48; O 2.23 0.69 -1.72; O -1.77 -1.78 1.54; O 0.54 -0.40 2.90; O 2.75 0.50 1.42; O -1.43 -2.51 -1.27; O -0.32 0.06 -3.22; O -0.93 2.30 2.28; Zn 0.78 -3.02 -1.32", "trapped_electrons'_Kohn–Sham_level_eV": {"r²SCAN": -0.92, "HSE06": -1.66, "DD-PBE0": -2.63, "HISS": -2.25, "HSE06, relaxed": -1.65}, "formation_energy_eV": {"r²SCAN": 4.05, "HSE06": 3.89, "DD-PBE0": 3.99, "HISS": 4.37, "HSE06, relaxed": 3.88}, "a_lower_form_one_hop_away": {"hop": "the vacancy moves", "barrier_in_r²SCAN_eV": 1.93, "formation_energy_eV": {"r²SCAN": 3.74, "HSE06": 3.65, "DD-PBE0": 3.78, "HISS": 4.21, "HSE06, relaxed": 3.64}}}], "level_(+2/0)_from_the_conduction_edge_eV": {"r²SCAN": 0.15, "HSE06": -0.09, "DD-PBE0": -0.52, "HISS": -0.35, "HSE06, relaxed": -0.11}, "that_level_with_the_lower_forms_one_hop_away_eV": {"r²SCAN": -0.01, "HSE06": -0.21, "DD-PBE0": -0.62, "HISS": -0.43, "HSE06, relaxed": -0.23}, "stable_charge_at_the_conduction_edge,_before_any_hop": {"r²SCAN": "+2", "HSE06": "0", "DD-PBE0": "0", "HISS": "0", "HSE06, relaxed": "0"}, "those_methods_agree_on_it": false, "levels_with_every_charge_at_the_chosen_site_eV": {"(+2/+1)": {"r²SCAN": 0.59, "HSE06": 0.44, "DD-PBE0": 0.03, "HISS": 0.23, "HSE06, relaxed": 0.42}, "(+1/0)": {"r²SCAN": -0.3, "HSE06": -0.62, "DD-PBE0": -1.07, "HISS": -0.94, "HSE06, relaxed": -0.65}}, "correlation_energy_U_there,_the_second_electron's_level_less_the_first's_eV": {"r²SCAN": -0.89, "HSE06": -1.06, "DD-PBE0": -1.09, "HISS": -1.16, "HSE06, relaxed": -1.07}, "notes": ["In r²SCAN, the other charge is the stable one after that hop."], "note_on_the_runs": "A run of rough relaxations has up to four, with the time of all and the steps of the longest.", "run_times": ["rough r²SCAN relaxations of a search, in our DFT code, 28 runs (153 to 154 atoms): 47 to 581 s each on 8 vCPUs (AMD EPYC).", "relaxations with a learned potential, and not DFT, 2 runs (153 atoms): 6 to 8 s each on one shared H100.", "r²SCAN relaxation and single point, in our DFT code, 3 runs (153 atoms): 206 to 481 s each on 8 vCPUs (AMD EPYC).", "single points in HSE06, DD-PBE0, HISS, with the search for lower states, in our DFT code, 4 runs (153 to 154 atoms): 35 to 80 s each on one H200.", "HSE06 relaxation and single point, in our DFT code, 4 runs (153 to 154 atoms): 19 to 36 s each on one H200.", "rough r²SCAN relaxations of a search, in our DFT code (153 atoms): 276 s on 4 vCPUs (AMD EPYC).", "the molecule O₂ in each method, in our DFT code (2 atoms): 270 s on 8 vCPUs (AMD EPYC).", "r²SCAN force constants by finite differences, in our DFT code (154 atoms): 234 s on 8 vCPUs (AMD EPYC).", "r²SCAN relaxation and single point, in our DFT code (154 atoms): 11 s on one H200.", "single points in r²SCAN, HSE06, DD-PBE0, HISS, with the search for lower states, in our DFT code (154 atoms): 92 s on one H200.", "single points in HSE06, with the search for lower states, in our DFT code (154 atoms): 34 s on one H200."]}